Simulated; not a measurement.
{"formula": "LiMoO2(PO4)", "space_group": "P2_1/c", "property": "electric field gradients and quadrupole couplings", "method": {"name": "r²SCAN", "program": "dft", "known_error": "In our tests on 74 crystals, 83 quadrupole couplings of various elements lay typically 10% from the measured ones, and within 25% four times in five, though small ones can be far off."}, "notes": ["The gradients are for atoms at rest. Vzz is the tensor's principal value of largest size. A coupling is the size of eQVzz/h, for the isotope's tabulated quadrupole moment Q (Stone, IAEA, INDC(NDS)-0833, 2021). A site's number counts its element's sites in the structure's order.", "The remaining notes are on the crystal's structure and ground state.", "In a wide-gap oxide of Ti, V, Nb, Ta, Mo or W, the gap in r²SCAN is typically 0 to 15% below the measured edge of absorption, by our tests."], "caution": "Some of these results are doubtful; see the notes after them.", "structure": {"cell": {"a": 6.343, "b": 7.617, "c": 9.323, "beta": 94.7}, "sites": [["Li", "4e", 0.0489, 0.1747, 0.4591], ["Mo", "4e", 0.2379, 0.0339, 0.8037], ["P", "4e", 0.253, 0.047, 0.1645], ["O", "4e", 0.0717, 0.5882, 0.6569], ["O", "4e", 0.159, 0.0048, 0.6231], ["O", "4e", 0.2256, 0.1801, 0.2837], ["O", "4e", 0.2279, 0.6695, 0.3738], ["O", "4e", 0.2648, 0.1404, 0.0202], ["O", "4e", 0.4602, 0.5595, 0.7007]], "relaxed_in": "r²SCAN", "starting_structure": "a measured one from the Crystallography Open Database"}, "values": {"sites": {"Li": {"Vzz_1e21_V_per_m2": -0.115, "asymmetry": 0.51, "Vzz_axis": "at 17° to its shortest bond (to O)", "isotope": "7Li", "quadrupole_coupling_size_MHz": 0.111, "highest_NQR_line_MHz": 0.058}, "Mo": {"Vzz_1e21_V_per_m2": -9.11, "asymmetry": 0.95, "isotope": "95Mo", "quadrupole_coupling_size_MHz": 4.85, "highest_NQR_line_MHz": 1.29}, "P": {"Vzz_1e21_V_per_m2": 1.7, "asymmetry": 0.79}, "O1": {"Vzz_1e21_V_per_m2": 10.2, "asymmetry": 0.57, "isotope": "17O", "quadrupole_coupling_size_MHz": 6.29, "highest_NQR_line_MHz": 1.79}, "O2": {"Vzz_1e21_V_per_m2": 4.65, "asymmetry": 0.4, "isotope": "17O", "quadrupole_coupling_size_MHz": 2.88, "highest_NQR_line_MHz": 0.838}, "O3": {"Vzz_1e21_V_per_m2": 9.73, "asymmetry": 0.2, "isotope": "17O", "quadrupole_coupling_size_MHz": 6.02, "highest_NQR_line_MHz": 1.79}, "O4": {"Vzz_1e21_V_per_m2": 6.25, "asymmetry": 0.38, "isotope": "17O", "quadrupole_coupling_size_MHz": 3.87, "highest_NQR_line_MHz": 1.13}, "O5": {"Vzz_1e21_V_per_m2": 9.26, "asymmetry": 0.11, "isotope": "17O", "quadrupole_coupling_size_MHz": 5.73, "highest_NQR_line_MHz": 1.71}, "O6": {"Vzz_1e21_V_per_m2": 10.2, "asymmetry": 0.06, "isotope": "17O", "quadrupole_coupling_size_MHz": 6.31, "highest_NQR_line_MHz": 1.89}}}, "ground_state": {"method": "r²SCAN", "program": "dft", "energy_above_hull_meV_per_atom": 0, "magnetic_order": "none"}, "notes_on_the_results": {"notes": ["Where the asymmetry is near 1, Vzz's sign and axis say little."]}, "run_times": {"this_property": ["r²SCAN single point with electric field gradients (36 atoms, 90 k-points): 16 s on 16 vCPUs (AMD EPYC)."]}}